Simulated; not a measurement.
{"formula": "Sr2CoRhIn4", "space_group": "Amm2", "property": "plasma frequency and Fermi velocity", "method": {"name": "r²SCAN", "program": "The DFT code and BoltzTraP2 26.3.1", "known_error": "In our tests on 28 metals, its plasma frequencies missed the measured ones by 13% in the median and were mostly too high, most of all in the magnets Fe and FeSn, at 1.7 and 2.6 times the measured."}, "notes": ["BoltzTraP2 interpolated the bands from 1212 irreducible k-points. The sums over the Fermi surface are at 300 K, without spin–orbit coupling. The plasma frequency is Drude's, unscreened. All electrons are taken to have one mean free path λ, which isn't calculated. Correlations that make electrons heavier are left out.", "These are the figures of the magnetic order that is given, and can change much with that order.", "The remaining notes are on the crystal's structure and ground state.", "r²SCAN puts the magnetic metals Cr, Fe and Co too low in energy beside many of their compounds, so one that has been made can seem unstable, most of all where that element is among its competing phases.", "r²SCAN can give a metal moments that are too large, or that the real one lacks, and can choose the wrong order."], "structure": {"cell": {"a": 7.91, "b": 4.373, "c": 11.272}, "sites": [["Sr", "2a", 0, 0, 0], ["Sr", "2b", 0.5, 0, 0.113], ["Co", "2a", 0, 0, 0.2785], ["Rh", "2b", 0.5, 0, 0.8382], ["In", "4c", 0.1941, 0, 0.7157], ["In", "4c", 0.305, 0, 0.3968]], "relaxed_in": "r²SCAN", "starting_structure": "a calculated one from the Open Quantum Materials Database"}, "values": {"plasma_frequency_eV": 3.71, "rms_fermi_velocity_1e5_m_per_s": 5.15, "resistivity_times_mean_free_path_1e-16_ohm_m2": 19.7, "lowest_plasma_frequency_eV": 3.1, "highest_plasma_frequency_eV": 4.4, "resistivity_times_mean_free_path_along_best_axis_1e-16_ohm_m2": 13.7, "resistivity_times_mean_free_path_along_worst_axis_1e-16_ohm_m2": 26.2, "spin_polarisation_of_current_percent": 15}, "ground_state": {"method": "r²SCAN", "program": "dft", "energy_above_hull_meV_per_atom": 130, "magnetic_order": "ferromagnetic"}, "notes_on_the_results": {"notes": ["The plasma frequency is 4.40 eV along b, 3.50 along a and 3.10 along c, with a root mean square of 3.71.", "The resistivity times λ is 13.7 × 10⁻¹⁶ Ω m² along b, 24.5 along a and 26.2 along c, with a harmonic mean of 19.7.", "The mean plasma frequency is 2.81 eV for the majority spin and 2.41 eV for the minority spin, which add in squares. In these sums the two spins have 0.23 and 0.26 states per eV and atom, with root-mean-square velocities of 5.69 and 4.61 × 10⁵ m/s. With one relaxation time, the current's spin polarisation is 15%, in favour of the majority spin."]}, "run_times": {"this_property": ["r²SCAN single point with band energies, 8 runs (8 atoms, 640 k-points, spin-polarised): from 28 s (bands at 83 k-points) to 1.7 min (bands at 320 k-points) on 16 vCPUs, summing to 9.4 min.", "BoltzTraP2, band interpolation and Boltzmann transport, 4 runs (8 atoms, 10 bands): from 6 s (83 irreducible k-points) to 13 s (1,212 irreducible k-points) on 4 vCPUs (Intel Xeon), summing to 33 s.", "Together these used 2.5 vCPU-hours."]}}